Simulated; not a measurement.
{"formula": "Ca2AgFeO3Se", "space_group": "P4/nmm", "property": "surface energy and band edges", "of": {"face": "(1 0 0)", "termination": "Ca2AgFeO3Se, with Ca2AgFeO3Se at 1.94 Å beneath it as cut"}, "method": {"name": "r²SCAN on a slab, with HSE06 for the band edges that are marked so", "program": "dft"}, "notes": ["The cut breaks 12.9 Ca–O (2.43 to 2.77 Å), 6.4 Ca–Se (3.09 Å), 3.2 Ag–Se (2.78 Å) and 3.2 Fe–O (1.96 Å) bonds per nm², besides 3.2 Ag–Ag (2.74 Å) contacts, for the two new faces together.", "The slab is bare and stoichiometric. A learned potential (PET-OMat) chose its cut and starting positions, from which r²SCAN relaxed it, with its middle held.", "The remaining notes are on the crystal's structure and ground state.", "r²SCAN can choose the wrong magnetic order, or give one to a crystal that really has none."], "caution": "Some of these results are doubtful; see the notes after them.", "values": {"surface_energy_J_per_m2": null, "ionisation_energy_eV": null, "electron_affinity_eV": null}, "structure": {"origin_choice": 2, "cell": {"a": 3.877, "c": 16.014}, "sites": [["Ag", "2a", 0.75, 0.25, 0], ["Ca", "2c", 0.25, 0.25, 0.2136], ["Ca", "2c", 0.25, 0.25, 0.4191], ["Fe", "2c", 0.25, 0.25, 0.6747], ["O", "2c", 0.25, 0.25, 0.5577], ["O", "4f", 0.75, 0.25, 0.3053], ["Se", "2c", 0.25, 0.25, 0.8755]], "relaxed_in": "r²SCAN", "starting_structure": "a calculated one from the Open Quantum Materials Database", "slab": {"atoms": 160, "thickness_A": 19.4, "surface_cell": {"a": 7.75, "b": 16.01, "gamma": 90.0}}}, "ground_state": {"method": "r²SCAN", "program": "dft", "energy_above_hull_meV_per_atom": 26, "magnetic_order": "antiferromagnetic"}, "notes_on_the_results": {"notes": ["The slab, or the cell that it's set against, may not have kept the crystal's state of spins and orbitals, since the slab has under a quarter of that cell's gap. So its figures are unreliable, and none is given as a value.", "The remaining notes are on the crystal's structure and ground state.", "Without a U, the gap in r²SCAN of a compound with moments on an open d shell can be several times too narrow."], "on_the_method": {"known_error": "None applies, since it gives no value."}}, "run_times": {"this_property": ["The learned potential PET-OMat, first guess at the structure, which DFT may not use (32 atoms): 10 s on 4 vCPUs (AMD EPYC).", "The learned potential PET-OMat, screening and relaxations of candidate slabs, 4 runs: from 2.7 min (at most 96 atoms, 1 face) to 9.5 min (at most 179 atoms, 4 faces) on 16 vCPUs, summing to 24 min.", "r²SCAN relaxation in a fixed cell, 6 runs (spin-polarised, cell with vacuum): from 16 s (32 atoms, 9 k-points, 4 steps) to 8.8 min (160 atoms, 6 k-points, 7 steps) on 16 vCPUs, summing to 24 min.", "r²SCAN single point, 13 runs (spin-polarised): from 19 s (32 atoms, 32 k-points) to 8.2 min (160 atoms, 8 k-points, cell with vacuum) on 16 vCPUs, summing to 30 min.", "r²SCAN single point (32 atoms, 9 k-points, spin-polarised, cell with vacuum): 2.0 min on 4 vCPUs (Intel Xeon).", "r²SCAN single point with band energies, 3 runs (spin-polarised, cell with vacuum): from 4.2 min (64 atoms, 36 k-points, bands at 28 k-points) to 30 min (160 atoms, 8 k-points, bands at 17 k-points) on 16 vCPUs, summing to 53 min.", "r²SCAN single point with band energies (32 atoms, 16 k-points, bands at 1 k-point, spin-polarised): 25 s on 4 vCPUs (AMD EPYC).", "HSE06 single point with band energies (32 atoms, 16 k-points, bands at 2 k-points, spin-polarised): 80 s on 32 vCPUs (Intel Xeon).", "HSE06 single point, 3 runs (spin-polarised, cell with vacuum): from 1.9 min (32 atoms, 9 k-points) to 24 min (96 atoms, 3 k-points) on 16 vCPUs, summing to 39 min.", "Together these used 46 vCPU-hours.", "These runs were for 3 cuts of its faces together."]}}